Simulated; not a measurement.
{"formula": "CaFe2NpO6", "space_group": "P1", "property": "orbital make-up of the electronic states", "method": {"name": "r²SCAN+U (U = 2.5 eV on Fe and 1 eV on Np), with Löwdin's projections of the states", "program": "dft", "known_error": "We haven't tested it with a U on an f shell, and without a U another choice of orbitals often changes a share by 10 to 60% of itself, and typically moves a centre by 0.1 eV, or by 0.3 for an early metal's d and 0.7 for a metal's p."}, "notes": ["The DFT code projects the states on free atoms' orbitals, made orthogonal by Löwdin's method, and our own script averages over energy, so counts and shares are approximate.", "A shell's centre is the mean energy of the middle 80% of its filled states, over all its element's atoms, and its marks are the means around their 10% and 90% points. Its count includes its share of the bonds, so a formally empty shell has one too.", "What a shell has below the lowest energy that is counted, as in the 2s bands of N, O and F, is left out, so its count can be short.", "Energies are from the valence-band top, and states are counted down to −12 eV. A shell may have gaps between its marks, so its centre is a mean and needn't be a level. Weight in a distant band can pull a mark far out, and the centre too.", "The U lowers the filled states of the shell that it acts on and raises the empty ones, so these figures depend on its size.", "In reality the 5f states of Np are much changed by spin–orbit coupling and by correlation, which are left out, so their figures are only a rough guide.", "The shares of the highest filled and the lowest empty state are means over any states that are degenerate with them. Those within 0.3 eV can differ, since a flatter band nearby can outweigh that state.", "The rest of the states lies in shells that aren't named, such as most elements' outer s, or in no orbital, as between the atoms. Most metals' empty p shells aren't projected on, so their neighbours' counts and shares take in part of that weight.", "The empty d shell of Ca is projected on for the shares, and not for the counts.", "The d shells of Ca and Np are wide enough to take in part of the neighbours' states, so their weight in the filled states can be too high.", "The remaining notes are on the crystal's structure and ground state.", "The ground state's moments on neptunium are the spins alone, without the orbital moments that spin–orbit coupling brings. The real moments on neptunium, and their order, may be quite different, or they may vanish.", "In our tests on oxides, the gap in r²SCAN with a U missed measured ones by 0.5 eV on average, and was about as often too wide as too narrow.", "With spin–orbit coupling a gap in r²SCAN+U is usually too narrow, so it needn't be nearer the real one than the gap without.", "r²SCAN+U can choose the wrong magnetic order, or give one to a crystal that really has none."], "caution": "The crystal's structure or ground state is in some doubt; see the notes after the results.", "values": {"filled_shells": {"Fe 3d": {"electrons_per_atom": 6.1, "centre_eV": -3.7, "lower_mark_eV": -6.0, "upper_mark_eV": -0.5}, "Np 6d": {"electrons_per_atom": 1.7, "centre_eV": -5.05, "lower_mark_eV": -6.2, "upper_mark_eV": -3.0}, "Np 5f": {"electrons_per_atom": 3.6, "centre_eV": -2.76, "lower_mark_eV": -4.7, "upper_mark_eV": -1.3}, "O 2p": {"electrons_per_atom": 4.9, "centre_eV": -3.75, "lower_mark_eV": -5.8, "upper_mark_eV": -1.9}}, "shares_within_0.3_eV_of_the_valence_band_top_percent": {"Fe 3d": 77, "O 2p": 12, "Np 5f": 8, "Np 6d": 1, "Ca 3d": 1, "the rest": 1}, "shares_within_0.3_eV_of_the_conduction_band_bottom_percent": {"Np 5f": 81, "O 2p": 12, "Fe 3d": 4, "Ca 3d": 1, "the rest": 2}, "shares_of_the_highest_filled_state_percent": {"Fe 3d": 75, "O 2p": 13, "Np 5f": 9, "the rest": 2}, "shares_of_the_lowest_empty_state_percent": {"Np 5f": 85, "O 2p": 8, "Fe 3d": 4, "the rest": 3}, "other_spins_edge_below_the_valence_band_top_eV": 0.04, "other_spins_edge_above_the_conduction_band_bottom_eV": 0.24, "top_and_bottom_have_opposite_spins": false}, "structure": {"cell": {"a": 5.413, "b": 5.488, "c": 5.756, "alpha": 90.53, "beta": 116.39, "gamma": 119.47}, "sites": [["Ca", "1a", 0, 0, 0], ["Fe", "1a", 0.5665, 0.2755, 0.8502], ["Fe", "1a", 0.5998, 0.8217, 0.3825], ["Np", "1a", 0.9832, 0.4906, 0.4667], ["O", "1a", 0.0967, 0.2094, 0.6638], ["O", "1a", 0.1194, 0.4367, 0.2049], ["O", "1a", 0.4681, 0.8854, 0.661], ["O", "1a", 0.5232, 0.1044, 0.1712], ["O", "1a", 0.7778, 0.6874, 0.2092], ["O", "1a", 0.7949, 0.5562, 0.6864]], "relaxed_in": "r²SCAN+U (U = 2.5 eV on Fe and 1 eV on Np)", "starting_structure": "a calculated one from the Alexandria database"}, "ground_state": {"method": "r²SCAN+U", "program": "dft", "energy_above_hull_meV_per_atom": 178, "magnetic_order": "ferrimagnetic"}, "notes_on_the_results": {"notes": ["The remaining notes are on the crystal's structure and ground state.", "The electrons with a U may settle in several states, and this is the lowest that a search found in this cell."]}, "run_times": {"this_property": ["r²SCAN+U single point with density of states, 2 runs (10 atoms, 180 k-points, 1,848-point k-mesh for the density of states, spin-polarised): 4.7 to 4.8 min each on 16 vCPUs (Intel Xeon).", "Of these, the runs added for the analysis of the shells (methods run: r²SCAN+U) used 75 vCPU-minutes.", "Of these, the runs added for the analysis of the band edges (methods run: r²SCAN+U) used 77 vCPU-minutes.", "A calculation may also rest on runs that weren't added for it."]}}